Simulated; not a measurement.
{"formula": "FeNF2", "space_group": "C2/m", "property": "refractive index and optical absorption", "method": {"name": "r²SCAN+U+rVV10 by independent particles, moved to HSE06's gap, without excitons, local fields, phonons or spin–orbit coupling", "program": "dft", "known_error": "We have no test on magnets, and in our tests on 54 other crystals with direct gaps over 1.2 eV, it missed the refractive index measured below the gap by 3% on average."}, "notes": ["In a magnet one shift for all transitions is crude, and those within an ion's own shell, which colour many such crystals, are missing. Local fields would lower the index and the absorption most for light polarised perpendicular to its layers. In our tests on four layered semiconductors, that index less the one within the layers was 0.2 to 0.6 too high, so a large birefringence may be half the real one, and a small one many times too small or of the wrong sign.", "The onsets share the error of HSE06's gap. In our tests on 44 magnetic insulators of 3d metals, HSE06 missed the measured gap, mostly an edge of absorption, by 0.7 eV on average, and was usually too wide.", "Coordinates of k are in the reciprocal axes of the conventional cell.", "The remaining notes are on the crystal's structure and ground state.", "In our tests on five chlorides and bromides, the gap in r²SCAN with a U was up to 1.5 eV too narrow. We have tested no fluoride, whose gap may be several eV too narrow.", "r²SCAN+U+rVV10 can choose the wrong magnetic order, or give one to a crystal that really has none."], "caution": "The crystal's structure or ground state is in some doubt; see the notes after the results.", "values": {"refractive_index_at_long_wavelengths": 1.44, "electronic_permittivity": 2.07, "refractive_index_at_589_nm": 1.45, "refractive_index_at_589_nm_by_polarisation": {"at 12° from a": 1.4, "along b": 1.43, "at 14° from c": 1.52}, "birefringence_at_long_wavelengths": 0.11, "birefringence_at_589_nm": 0.114, "abbe_number": 61, "onset_of_direct_absorption_at_1_per_μm_eV": 4.85, "onset_above_band_gap_eV": 0.82, "onset_of_direct_absorption_at_10_per_μm_eV": 8.29, "direct_absorption_at_589_nm_per_μm": 0, "efficiency_of_an_ideal_solar_cell_0.5_μm_thick_by_direct_absorption_percent": 0.0}, "structure": {"cell": {"a": 14.122, "b": 3.335, "c": 5.456, "beta": 91.78}, "sites": [["Fe", "4i", 0.2478, 0, 0.2506], ["N", "4i", 0.0101, 0, 0.0976], ["F", "4i", 0.1842, 0, 0.5742], ["F", "4i", 0.3163, 0, 0.9323]], "relaxed_in": "r²SCAN+U+rVV10 (U = 2.5 eV on Fe)", "starting_structure": "a calculated one from the Alexandria database"}, "ground_state": {"method": "r²SCAN+U+rVV10", "program": "dft", "energy_above_hull_meV_per_atom": 99, "magnetic_order": "ferromagnetic", "kind_of_order_is_decided_in_this_method": false}, "notes_on_the_results": {"notes": ["Every transition is moved up by 0.73 eV, which makes the least direct gap 4.15 eV, as in HSE06. The band gap in HSE06 is 4.03 eV, and without phonons nothing is absorbed between the two.", "The transition across r²SCAN+U+rVV10's least direct gap, at a point near k = (0.92, 0.19, 0), is forbidden or nearly so: its Kane energy 2|p|²/m is under 0.01 eV. No transition at that point up to 3.0 eV higher has a mean Kane energy of 1 eV.", "Direct absorption that is under 1 per μm, but can still matter in a thick piece, begins at the least direct gap of 4.15 eV.", "Some polarisation reaches 1 per μm at 4.64 eV, and each has done so by 4.83 eV. But they don't all reach it at once until 6.91 eV.", "Up to 11 eV, the mean ε₂, smoothed, has a peak of 0.12 at 5.1 eV.", "The remaining notes are on the crystal's structure and ground state.", "The crystal's relaxation moved far from the starting structure.", "The crystal's relaxation began in space group P-1 with 8 atoms in the primitive cell, and ended within 0.03 Å of the higher symmetry of space group C2/m.", "The magnetic order is undecided, since the lowest states are too close to rank with confidence."]}, "run_times": {"this_property": ["HSE06 single point with band energies, 2 runs (8 atoms, 54 k-points, spin-polarised): 24 s (bands at 1 k-point) and 34 s (bands at 9 k-points) on 16 vCPUs (AMD EPYC).", "r²SCAN+U+rVV10 single point with independent-particle optics, 2 runs (8 atoms, 384 k-points, spin-polarised): 48 s (1 k-point for the optics, 24 empty bands) and 4.0 min (37 empty bands) on 16 vCPUs (AMD EPYC).", "Together these used 93 vCPU-minutes."]}}